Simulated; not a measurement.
{"formula": "TiSnO4", "space_group": "I4_1md", "property": "vacancy", "of": {"defect": "O vacancy", "site": ["O", "8b", 0, 0.1932, 0.7589], "charge": 0}, "method": {"name": "r²SCAN supercell, relaxed in a fixed cell", "program": "dft", "known_error": "In 25 pure metals the vacancy's energy was 0.3 eV from the measured one on average and up to 1.1 eV off, and O's in twelve oxides 0.8 eV and up to 1.9; no alloy or metallic compound was checked, and of magnetic compounds only two oxides, whose O vacancies were 0.3 and 0.9 eV too high."}, "notes": ["It is in a supercell of 96 atoms that repeats every 11.2 Å.", "In the compound the chemical potential of O is at most its element's, and wherever it is lower, the vacancy costs less by as much.", "Only the neutral defect was calculated, though in a crystal with a gap a charged one may cost less.", "An element's sites are numbered in the order in which the structure lists them.", "The values leave out spin–orbit coupling.", "The remaining notes are on the crystal's structure and ground state.", "The gap in r²SCAN is typically 20 to 30% too narrow, by our tests."], "structure": {"cell": {"a": 6.618, "c": 6.177}, "sites": [["Ti", "4a", 0, 0, 0], ["Sn", "4a", 0, 0, 0.4978], ["O", "8b", 0, 0.1932, 0.7589], ["O", "8b", 0, 0.1965, 0.2363]], "relaxed_in": "r²SCAN", "starting_structure": "a calculated one from the Alexandria database"}, "values": {"formation_energy_with_its_atom_put_in_its_element_eV": 4.07, "the_same_with_no_atom_moved_eV": 5.0, "element_as": "O₂ molecules", "change_of_net_moment_muB": 0.0}, "ground_state": {"method": "r²SCAN", "program": "dft", "energy_above_hull_meV_per_atom": 49, "magnetic_order": "none"}, "notes_on_the_results": {"notes": ["Of the sites that DFT relaxed, the cheapest is O1.", "Relaxing moves the nearest atoms: 1 Ti by 0.28 Å outwards; 2 Sn by 0.21 to 0.33 Å inwards. The only distance that shortens by 0.4 Å or more, to under 3.6 Å, is Sn–Sn, from 3.65 to 3.09 Å.", "The crystal's gap in r²SCAN is 2.20 eV, and the vacancy leaves 2.0 electrons in it, about 0.6 eV above the valence band.", "A learned potential (PET-OMat) gave DFT its first guesses. It also pushed the atoms around this vacancy to look for other minima, and the lowest that it reached in that way led DFT to the same energy as another starting structure. From the undistorted crystal, DFT reached the same energy. Also relaxed: O2, 0.29 eV higher (its largest move is Sn's 0.45 Å and its highest filled level lies about 0.9 eV above the valence band).", "The remaining notes are on the crystal's structure and ground state.", "Another structure of this formula, one from the Materials Project in space group Cmmm, lies 24 meV per atom below the crystal."]}, "run_times": {"this_property": ["The learned potential PET-OMat, relaxations of a supercell with a vacancy (95 atoms, 2 defect positions): 76 s on 16 vCPUs (AMD EPYC).", "r²SCAN relaxation in a fixed cell, 6 runs (4 k-points): from 33 s (95 atoms, 7 steps) to 53 s (95 atoms, 12 steps) on 16 vCPUs (AMD EPYC), summing to 4.1 min.", "r²SCAN single point, 13 runs (95 atoms): from 20 s (4 k-points) to 69 s (3×3×3 k-mesh) on 16 vCPUs (AMD EPYC), summing to 8.0 min.", "r²SCAN single point, 2 runs (12 atoms): 10 s (32 k-points) and 11 s (6×6×6 k-mesh) on 4 vCPUs (AMD EPYC).", "Together these used 3.6 vCPU-hours.", "Its runs, timed or not, include those on the perfect crystal, but not any shared ones behind its element's energy."]}}